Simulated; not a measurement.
{"formula": "RbPa(PO4)2", "space_group": "P-3", "property": "Bader charges", "method": {"name": "r²SCAN, with Bader's analysis of the density", "program": "our DFT code", "known_error": "In our tests on over 100 crystals, our DFT code's and VASP's mean charges of an element differed by 0.01 e in the median, and by about 0.3 e at most, in perchlorates, where our DFT code's match a calculation with all the electrons."}, "notes": ["Sites are numbered by element in the order of the structure's list, and are given only where an element's atoms differ by 0.05 e or more.", "A Bader charge is not an oxidation state: in a salt it's usually smaller, and in an alloy it also counts how the atoms share the space.", "Our own script averages the atoms' charges, and gives any maximum of the density on a bond between two like atoms of a non-metal or metalloid to those atoms.", "The values leave out spin–orbit coupling.", "The remaining notes are on the crystal's structure and ground state.", "Few compounds of Pa have been made, so a missing competing phase is likelier than usual.", "Where empty 5f levels set the gap, that in r²SCAN can be far narrower than a hybrid functional's, and we haven't tested it against measurement.", "With spin–orbit coupling a gap in r²SCAN is usually too narrow, so it needn't be nearer the real one than the gap without."], "values": {"mean_charges_e": {"Rb": 0.92, "Pa": 3.15, "P": 3.86, "O": -1.48}, "charges_of_unlike_sites_e": {"O1": -1.54, "O2": -1.45}, "mean_basin_volumes_Å3": {"Rb": 28.9, "Pa": 15.8, "P": 3.0, "O": 18.2}}, "structure": {"cell": {"a": 5.265, "c": 8.682}, "sites": [["Rb", "1a", 0, 0, 0], ["Pa", "1b", 0, 0, 0.5], ["P", "2d", "1/3", "2/3", 0.2785], ["O", "2d", "1/3", "2/3", 0.1085], ["O", "6g", 0.0988, 0.3671, 0.3502]], "relaxed_in": "r²SCAN", "starting_structure": "a calculated one from the Alexandria database"}, "ground_state": {"method": "r²SCAN", "program": "our DFT code", "energy_above_hull_meV_per_atom": 0, "magnetic_order": "none"}, "notes_on_the_results": {"notes": ["The basins leave out 6% of the cell, where the density is under 0.001 electrons per bohr³."]}, "run_times": {"this_property": ["Our DFT code, r²SCAN single point with Bader charges (12 atoms, 192 k-points): 24 s on 4 vCPUs (Intel Xeon)."]}}